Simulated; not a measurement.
{"formula": "YCu8Zn3", "space_group": "P3m1", "property": "plasma frequency and Fermi velocity", "method": {"name": "r²SCAN", "program": "The DFT code and BoltzTraP2 26.3.1", "known_error": "In our tests on 28 metals, its plasma frequencies missed the measured ones by 13% in the median and were mostly too high, most of all in the magnets Fe and FeSn, at 1.7 and 2.6 times the measured."}, "notes": ["BoltzTraP2 interpolated the bands from 2555 irreducible k-points. The sums over the Fermi surface are at 300 K, without spin–orbit coupling. The plasma frequency is Drude's, unscreened. All electrons are taken to have one mean free path λ, which isn't calculated. Correlations that make electrons heavier are left out."], "values": {"plasma_frequency_eV": 4.26, "rms_fermi_velocity_1e5_m_per_s": 5.02, "resistivity_times_mean_free_path_1e-16_ohm_m2": 15.9, "lowest_plasma_frequency_eV": 3.41, "highest_plasma_frequency_eV": 4.62, "resistivity_times_mean_free_path_along_best_axis_1e-16_ohm_m2": 14.0, "resistivity_times_mean_free_path_along_worst_axis_1e-16_ohm_m2": 22.0}, "structure": {"cell": {"a": 4.866, "c": 8.022}, "sites": [["Y", "1a", 0, 0, 0], ["Cu", "1b", "1/3", "2/3", 0.0656], ["Cu", "1b", "1/3", "2/3", 0.5654], ["Cu", "3d", 0.1652, 0.8348, 0.322], ["Cu", "3d", 0.5031, 0.4969, 0.8029], ["Zn", "1a", 0, 0, 0.6075], ["Zn", "1c", "2/3", "1/3", 0.174], ["Zn", "1c", "2/3", "1/3", 0.5131]], "relaxed_in": "r²SCAN", "starting_structure": "a calculated one from the Alexandria database"}, "ground_state": {"method": "r²SCAN", "program": "dft", "energy_above_hull_meV_per_atom": 99, "magnetic_order": "none"}, "notes_on_the_results": {"notes": ["The plasma frequency is 4.62 eV in the ab plane and 3.41 along c, with a root mean square of 4.26. On their own k-mesh, these sums have 0.38 states per eV and atom at the Fermi level.", "The resistivity times λ is 14.0 × 10⁻¹⁶ Ω m² in the ab plane and 22.0 along c, with a harmonic mean of 15.9."]}, "run_times": {"this_property": ["r²SCAN single point with band energies (12 atoms, 320 k-points, bands at 54 k-points): 45 s on 4 vCPUs (Intel Xeon).", "r²SCAN single point with band energies, 11 runs (12 atoms, 320 k-points): from 28 s (bands at 161 k-points) to 2.4 min (bands at 551 k-points) on 16 vCPUs (Intel Xeon), summing to 12 min.", "BoltzTraP2, band interpolation and Boltzmann transport, 5 runs (12 atoms, 7 bands): from 5 s (161 irreducible k-points) to 37 s (2,555 irreducible k-points) on 4 vCPUs (AMD EPYC), summing to 64 s.", "Together these used 3.5 vCPU-hours."]}}